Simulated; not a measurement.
{"formula": "LiN3", "space_group": "C2/m", "property": "relaxed structure and ground state", "method": {"name": "LDA", "program": "dft", "in_general": "The crystal is relaxed with density functional theory in a plane-wave PAW code, using LDA, the local density approximation, with spin. DFT starts from a learned potential's guess (PET-MAD or PET-OMat) where that lies near the starting structure, and from the starting structure too where the guess goes far. A few collinear magnetic orders are tried wherever a moment survives, and the relaxation keeps the starting symmetry unless such an order lowers it. All this is at 0 K, for perfectly ordered crystals, without zero-point energy, spin–orbit coupling, a Hubbard U or long-range dispersion forces.", "caveats": ["Its PAW files were made for PBE, and in tests two programs' LDA formation energies typically differed by 0.01 eV per atom, and by 0.02 in oxides."]}, "structure": {"cell": {"a": 5.314, "b": 3.206, "c": 4.692, "beta": 102.64}, "sites": [["Li", "2a", 0, 0, 0], ["N", "2d", 0, 0.5, 0.5], ["N", "4i", 0.3765, 0, 0.2612]], "relaxed_in": "LDA", "starting_structure": "a calculated one from the Materials Project", "before_relaxation": {"space_group": "C2/m", "cell": {"a": 5.503, "b": 3.269, "c": 4.84, "beta": 104.78}, "sites": [["Li", "2a", 0, 0, 0], ["N", "2d", 0, 0.5, 0.5], ["N", "4i", 0.3846, 0, 0.2592]]}}, "values": {"volume_Å3_per_atom": 9.75, "density_g_per_cm3": 2.08, "formation_energy_eV_per_atom": -0.403, "band_gap_eV": 3.73, "least_direct_gap_eV": 4.13, "magnetic_order": "none"}, "notes_on_the_results": {"notes": ["Relaxed LiN₃: space group C2/m, 4 atoms in the primitive cell, 9.75 Å³ per atom, 2.08 g/cm³", "Neighbours: Li has 6 N (2 at 2.11 and 4 at 2.20 Å) [LiN₆ octahedron, angles 87 to 93°; 4 more N at 2.84 Å]. N1 has 2 N at 1.17 Å (180° apart). N2 has 1 N at 1.17 Å and 3 Li (1 at 2.11 and 2 at 2.20 Å). The shortest Li–Li distance is 3.10 Å.", "Formation energy: −0.403 eV per atom, from bcc Li (space group Im-3m) and N₂ molecules.", "Magnetism: no moments survive from a start with parallel spins.", "Band gap (LDA): 3.73 eV, indirect, from the zone-boundary point k = (0, 0, 0.5) to the zone-boundary point k = (0.5, 0.5, −0.5). The least direct gap is 4.13 eV, at the zone-boundary point k = (0.5, 0.5, −0.5). Here k is in the reciprocal axes of the conventional cell."]}, "run_times": {"this_calculation": ["LDA single point, 2 runs (4 atoms): 4 s (245 k-points, spin-polarised) and 4 s (1,008 k-points) on 4 vCPUs (AMD EPYC).", "LDA relaxation (4 atoms, 245 k-points, 9 steps): 4 s on 4 vCPUs (AMD EPYC).", "LDA single point with band energies, 3 runs (4 atoms, 256 k-points): from 4 s (bands at 22 k-points) to 5 s (bands at 371 k-points) on 4 vCPUs (AMD EPYC), summing to 13 s.", "Together these used 1.7 vCPU-minutes."]}}